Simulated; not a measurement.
{"formula": "CaTi2Bi2O", "space_group": "P4/mmm", "property": "magnetic moments under pressure", "method": {"name": "r²SCAN, from cells of slightly less and more volume with the shape and atoms relaxed, at 0 K", "program": "dft", "known_error": "In our tests of r²SCAN on three strongly magnetic metals, the net moment's fall with pressure was within 12% of the measured one in two of them, but three times too small in YFe₂, and in 29 crystals whose d ln m/d ln V was 1 or more, another meta-GGA found no magnetic order in half, and typically differed by a factor of two in the rest."}, "notes": ["The values leave out spin–orbit coupling.", "The remaining notes are on the crystal's structure and ground state.", "r²SCAN can give a metal moments that are too large, or that the real one lacks, and can choose the wrong order."], "caution": "Some of these results are doubtful; see the notes after them.", "structure": {"cell": {"a": 4.056, "c": 8.138}, "sites": [["Ca", "1a", 0, 0, 0], ["Ti", "2e", 0, 0.5, 0.5], ["Bi", "2h", 0.5, 0.5, 0.233], ["O", "1b", 0, 0, 0.5]], "relaxed_in": "r²SCAN", "starting_structure": "a calculated one, made by putting other elements into a structure from the Materials Project or the Crystallography Open Database and relaxing it with the learned potential PET-OMat"}, "values": {"log_moment_slope_with_log_volume": 2.19, "hydrostatic_bulk_modulus_GPa": 68.4}, "ground_state": {"method": "r²SCAN", "program": "dft", "energy_above_hull_meV_per_atom": 54, "magnetic_order": "antiferromagnetic"}, "notes_on_the_results": {"notes": ["With 2% less and more volume (steps of 0.02 in ln V), and the shape and atoms relaxed, in the same magnetic order, the pressure changes by +1.43 and −1.31 GPa, which is a bulk modulus of 68.4 GPa. Each 1% of volume changes a by 0.23% and c by 0.55%.", "The integral of the spin density's size, which is 0.26 μB per atom, changes by −4.45% when squeezed and by +4.30% when stretched, so d ln m/d ln V is 2.19.", "In this method a strain lowers the structure's energy, so it is mechanically unstable, and these results are for it with its symmetry kept.", "The remaining notes are on the crystal's structure and ground state.", "In its magnetic order, a distortion strains the crystal by up to 1.1% and shifts atoms by up to 0.05 Å, which is averaged out in the structure that is given."]}, "run_times": {"this_property": ["r²SCAN relaxation in a fixed cell, 8 runs (12 atoms, 350 k-points, spin-polarised): from 92 s (4 steps) to 2.4 min (5 steps) on 16 vCPUs (Intel Xeon), summing to 15 min."]}}